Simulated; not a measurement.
{"material": "amorphous Fe₆₈B₁₄Ga₁₂Zr₆", "nominal_atomic_percent": {"B": 14.0, "Fe": 68.0, "Ga": 12.0, "Zr": 6.0}, "how_its_cells_were_made": "The learned potential PET-OMat-S 1.0 cooled 4 melts of about 100 atoms (starting temperature 2500 to 2700 K) at 69 to 76 K/ps, with its pressure corrected to DFT's, to 45% of their starting temperature, and then to 300 K in a few ps. VASP, in r²SCAN at one k-point, with collinear spin from a ferromagnetic start, then relaxed each glass's atoms and volume at 0 K. So fast a quench leaves more disorder than a real glass has, and the composition may really crystallise or unmix.", "cell": "Number 2 of 4. One cell's values scatter about the glass's.", "atoms_in_the_cell": {"B": 14, "Fe": 68, "Ga": 12, "Zr": 6}, "structure": {"method": "A learned potential's quench, relaxed in r²SCAN by VASP.", "cubic_cell_side_angstrom": 10.605, "positions_angstrom": {"B": [[3.3, 5.43, 3.01], [7.63, 9.88, 0.56], [10.02, 10.46, 8.61], [0.84, 0.64, 0.77], [6.0, 6.05, 1.13], [6.15, 4.45, 2.06], [7.87, 2.17, 3.81], [1.88, 2.03, 0.88], [4.97, 0.79, 3.59], [6.95, 7.26, 3.52], [3.71, 3.74, 5.68], [9.22, 9.07, 0.51], [7.52, 8.54, 4.59], [6.3, 7.6, 1.81]], "Fe": [[2.87, 10.54, 0.57], [5.5, 4.49, 6.65], [5.86, 2.74, 0.64], [8.1, 3.54, 2.12], [8.71, 1.55, 8.29], [6.24, 9.09, 6.12], [7.83, 8.83, 2.34], [5.22, 6.23, 2.98], [0.41, 6.87, 10.42], [10.02, 3.42, 7.01], [8.81, 6.66, 4.38], [3.25, 3.05, 10.29], [0.7, 7.21, 3.91], [4.21, 4.74, 1.15], [2.85, 4.95, 7.25], [6.71, 5.85, 8.19], [4.16, 5.81, 5.13], [8.48, 2.68, 10.51], [8.09, 2.17, 5.97], [9.45, 0.5, 10.52], [6.1, 2.32, 2.91], [2.11, 6.93, 5.88], [9.54, 4.87, 0.14], [0.81, 4.54, 8.63], [2.32, 3.51, 2.41], [8.46, 4.15, 8.63], [3.89, 1.78, 1.91], [1.79, 3.02, 6.46], [8.04, 7.55, 7.05], [5.75, 10.6, 1.75], [9.97, 7.59, 1.85], [9.57, 1.0, 4.03], [5.51, 8.8, 3.61], [2.17, 4.66, 4.58], [0.68, 2.74, 4.31], [1.53, 8.87, 2.06], [1.22, 4.1, 0.36], [4.93, 6.96, 10.17], [1.18, 9.65, 7.82], [0.66, 9.52, 10.22], [5.51, 9.44, 10.29], [1.56, 1.0, 2.74], [0.16, 5.24, 5.65], [8.04, 9.75, 9.07], [7.84, 5.92, 2.22], [4.33, 6.75, 7.69], [6.96, 0.19, 4.32], [4.0, 2.76, 7.61], [3.01, 7.48, 3.6], [9.11, 3.74, 4.4], [2.15, 6.34, 1.6], [3.46, 10.13, 3.14], [4.49, 0.02, 5.38], [4.49, 3.86, 3.62], [9.85, 8.34, 8.62], [6.44, 2.85, 8.7], [3.13, 1.91, 4.51], [6.96, 4.7, 10.58], [9.7, 6.04, 8.02], [10.13, 10.24, 2.04], [9.55, 9.01, 3.96], [2.73, 8.29, 10.09], [8.03, 1.04, 1.96], [3.67, 9.18, 7.97], [6.8, 4.66, 4.18], [6.36, 6.72, 5.48], [6.92, 0.91, 10.17], [10.38, 2.38, 1.61]], "Ga": [[10.42, 7.75, 6.17], [5.59, 2.33, 5.36], [2.81, 0.72, 7.03], [0.14, 1.22, 6.39], [4.07, 8.39, 1.53], [2.72, 5.71, 9.88], [8.11, 4.98, 6.3], [4.47, 1.07, 9.72], [4.05, 8.28, 5.63], [6.1, 8.29, 8.33], [1.54, 7.17, 8.18], [4.85, 4.6, 9.17]], "Zr": [[7.86, 7.25, 10.35], [0.96, 1.79, 9.16], [10.57, 5.01, 2.68], [1.44, 9.79, 4.88], [6.07, 0.57, 7.48], [8.83, 9.99, 6.37]]}}, "density": {"method": "The volume that VASP's r²SCAN gave after the learned potential's quench.", "known_error": "Against 31 measured amorphous metals it was 3% high on average, and its root-mean-square error in a change was 9%.", "g_per_cm3": 7.43}}